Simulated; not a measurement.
{"formula": "CdCr2O4", "space_group": "Fd-3m", "property": "the electronic and static permittivities, Born charges and optical vibrations at Γ", "method": {"name": "the dielectric response, starting from the crystal as relaxed in r²SCAN", "program": "our DFT code", "run_in": "r²SCAN, with HSE06's ε∞", "by_quantity": ["birefringence: HSE06, on the structure from r²SCAN, of the electrons alone, at long wavelengths; in size", "electronic permittivity: HSE06, on the structure from r²SCAN", "refractive index: HSE06, on the structure from r²SCAN, of the electrons alone, at long wavelengths"], "in_general": "Perturbation theory gives the electronic permittivity and, except in most magnets, the Born charges. Where it can't take the ground state's functional, another stands in. Harmonic vibrations give the ions' part. Against measurements, r²SCAN's electronic permittivity was typically 5% off (HSE06's 2%), at worst 31% high or 66% low, and the top frequency 3%. Across 120 crystals, r²SCAN's static permittivity was typically 4% off below 20, and 21% above. Our DFT code gives the electrons' response and force constants. A repeat uses VASP. Our own scripts take slopes where runs give only forces or Berry phases, impose symmetry and sum rules, find the modes, and apply Gonze and Lee's formulas."}, "caution": "Some of these results are doubtful; see the notes after them.", "values": {"electronic_permittivity": "4.47 (in HSE06, on the structure from r²SCAN)", "static_permittivity": 10.0, "refractive_index": "2.114 (in HSE06, on the structure from r²SCAN)", "birefringence": "0 (in HSE06, on the structure from r²SCAN)", "lowest_optical_vibration_at_Γ_in_cm⁻¹": "131 (in r²SCAN)", "highest_vibration_at_Γ_without_the_longitudinal_shift_in_cm⁻¹": "691 (in r²SCAN)", "highest_vibration_at_Γ_with_the_longitudinal_shift_in_cm⁻¹": 691}, "structure": {"origin_choice": 2, "cell": {"a": 8.61}, "sites": [["Cd", "8a", 0.125, 0.125, 0.125], ["Cr", "16d", 0.5, 0.5, 0.5], ["O", "32e", 0.2685, 0.2685, 0.2685]], "relaxed_in": "r²SCAN", "starting_structure": "a measured one from the Crystallography Open Database"}, "notes_on_the_results": {"notes": ["Our DFT code calculated the vibrations at Γ and the Born charges in r²SCAN, from the forces and the Berry phases with atoms moved, for the relaxed crystal, in its magnetic order and averaged over that order's domains. Perturbation theory here doesn't take that functional with spin, so the electronic permittivity is HSE06's, on the same structure. The field's k-mesh was a little too coarse. So the response is corrected by half of the change that PBEsol+U shows from that mesh to a converged one, since HSE06's electronic permittivity changed by about that share in our tests. Uncorrected, its mean is 4.45. In our tests HSE06's electronic permittivity was 5% below the measured one in MnO, and 7 to 25% below PBEsol+U's in four oxides.", "Electronic permittivity ε∞, with the ions held: 4.47. Well below the gap and above the vibrations, the mean gives a refractive index of 2.114.", "Born charges in e, as means over directions: Cd +2.39, Cr +3.09 (principal values +2.33, +2.33 and +4.62), O −2.14.", "Static permittivity, with the ions free and the cell held: 9.99. Of the 5.52 that the ions add to the mean, 3.41 comes from the vibration at 452 cm⁻¹ (kinetic energy 67% O and 33% Cr), 0.84 from that at 151 cm⁻¹ (52% Cd, 31% Cr and 17% O) and 0.77 from that at 362 cm⁻¹ (85% Cr). The polar vibrations' mean frequency, weighted by what each adds and taken over inverse squares, is 301 cm⁻¹.", "Optical vibrations at Γ, without the longitudinal shift, in cm⁻¹: 131 (×3), 151* (×3), 199 (×3), 304 (×2), 362* (×3), 398 (×3), 415 (×3), 440 (×2), 452* (×3), 457 (×2), 458, 490 (×3), 593 (×3), 597* (×3), 662, 691. Those marked * are infrared-active. The lowest one's kinetic energy is 96% Cd, and the highest one's 100% O. With the field that a long polar wave brings, the polar vibrations reach 688 cm⁻¹ at most, so the highest frequency is still the 691 of one that isn't polar.", "For comparison, the crystal was relaxed again and calculated wholly in PBEsol, with a U of 2.8 eV on Cr. Its volume there is 0.4% smaller. That gives a mean electronic permittivity of 5.44 and a static one of 10.5, with the lowest vibration at 128 cm⁻¹."], "on_the_method": {"caveats": ["Our DFT code calculated the vibrations at Γ and the Born charges in r²SCAN, from the forces and the Berry phases with atoms moved, for the relaxed crystal, in its magnetic order and averaged over that order's domains. Perturbation theory here doesn't take that functional with spin, so the electronic permittivity is HSE06's, on the same structure. The field's k-mesh was a little too coarse. So the response is corrected by half of the change that PBEsol+U shows from that mesh to a converged one, since HSE06's electronic permittivity changed by about that share in our tests. Uncorrected, its mean is 4.45. In our tests HSE06's electronic permittivity was 5% below the measured one in MnO, and 7 to 25% below PBEsol+U's in four oxides."]}}, "run_times": {"this_calculation": ["Our DFT code, r²SCAN finite-difference Γ-point phonons with their ground state (28 atoms, 64 k-points, spin-polarised): 15 min on 16 vCPUs (AMD EPYC).", "Our DFT code, r²SCAN single point with Berry-phase polarisation, 17 runs (28 atoms, 100 k-points, spin-polarised): 92 s to 5.7 min each on 16 vCPUs, summing to 57 min.", "Our DFT code, HSE06 single point (28 atoms, 18 k-points, spin-polarised): 2.1 min on 16 vCPUs (AMD EPYC).", "Our DFT code, HSE06 DFPT permittivity and Born charges with their ground state (28 atoms, 18 k-points, spin-polarised): 13 min on 32 vCPUs (AMD EPYC).", "Our DFT code, PBEsol+U single point, 3 runs (28 atoms, spin-polarised): from 49 s (36 k-points) to 2.3 min (108 k-points) on 4 vCPUs (Intel Xeon), summing to 4.8 min.", "Our DFT code, PBEsol+U single point with band energies, 4 runs (28 atoms, 108 k-points, spin-polarised): from 38 s (bands at 28 k-points) to 62 s (bands at 65 k-points) on 16 vCPUs, summing to 3.7 min.", "Our DFT code, PBEsol+U DFPT permittivity and Born charges with their ground state, 2 runs (28 atoms, spin-polarised): 68 s (18 k-points) and 5.4 min (64 k-points, 64-point k-mesh for the field's response in a reduced basis) on 16 vCPUs (AMD EPYC).", "Our DFT code, PBEsol+U relaxation (28 atoms, 36 k-points, spin-polarised, 4 steps): 56 s on 16 vCPUs (Intel Xeon).", "Our DFT code, PBEsol+U DFPT Γ-point phonons, permittivity and Born charges with their ground state (28 atoms, 64 k-points, 64-point k-mesh for the field's response in a reduced basis, spin-polarised): 56 min on 16 vCPUs (Intel Xeon).", "Together these used 45 vCPU-hours."]}}